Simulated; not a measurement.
{"formula": "Ag2CdSiSe2S2", "space_group": "C2", "property": "point defect", "of": {"defect": "Eu on Cd's site"}, "method": {"name": "HSE06 supercell at one k-point, with the atoms held where r²SCAN left them after a search in PBEsol, and corrected for its size", "program": "VASP 6.6.1, with our DFT code for the band gap and the permittivities, and pydefect 0.10.1 for the correction", "known_error": "Levels of a 4f shell weren't checked against measurement, but in r²SCAN Eu's lay 1.1 and 2.9 eV nearer the valence band, in two crystals, than an empirical model of spectra puts them."}, "notes": ["Charges from +1 to −1 were calculated, in a supercell of 48 atoms whose images lie 10.8 Å apart. There, at one mean-value k-point, away from Γ, VASP relaxed twelve defect structures with PBEsol, and then, with r²SCAN, the best at each charge that the defect held. A relaxation stops, often at its first step in the second functional, once it is predicted to gain under 4 meV more in the first or 8 meV in the second, and that gain is counted. One that runs out of steps may have up to 50 meV left. The size correction (after Kumagai and Oba) uses a static permittivity of 8.7 to 10.2 by axis.", "Each charge's spin was set by Hund's rule.", "The remaining notes are on the crystal's structure and ground state.", "r²SCAN puts Cu's and Ag's filled d levels too high, so such a compound's gap is typically 0.6 to 1.1 eV too narrow, and can close."], "caution": "Some of these results are doubtful; see the notes after them.", "values": {"stable_charges": null, "transition_levels": null}, "structure": {"cell": {"a": 13.061, "b": 5.675, "c": 5.685, "beta": 115.06}, "sites": [["Ag", "4c", 0.2498, 0, 0.2875], ["Cd", "2a", 0, 0.5184, 0], ["Si", "2b", 0, 0.0255, 0.5], ["Se", "4c", 0.1207, 0.7959, 0.8344], ["S", "4c", 0.1065, 0.2337, 0.3819]], "relaxed_in": "r²SCAN", "starting_structure": "a calculated one from the Open Quantum Materials Database"}, "ground_state": {"method": "r²SCAN", "program": "our DFT code", "energy_above_hull_meV_per_atom": 33, "magnetic_order": "none"}, "notes_on_the_results": {"notes": ["VASP then ran HSE06 on two of the defect's structures and on the perfect cell, with the atoms held. Those are the states that were stable in r²SCAN or might become so, with any other spin that lay lowest in PBEsol but that neither of the two could hold, and the hybrid hasn't tested any other charge. The valence-band top is the perfect cell's highest level, moved by r²SCAN's step from its k-point to the true top, and the gap of 1.7 eV is HSE06's by our DFT code.", "Its levels in HSE06 aren't settled, since not every run finished soundly.", "Counting from the valence-band top, the study from r²SCAN's energies, in the same gap, has (+1/0) at 0.44 eV. Not all of that study's levels are settled.", "These further numbers aren't settled. HSE06 has only a state at a charge of 0, and so no level."]}, "run_times": {"this_property": ["Our DFT code, r²SCAN single point (8 atoms, 48 k-points): 9 s on 4 vCPUs (Intel Xeon 6975P-C).", "Our DFT code, HSE06 single point with band energies (8 atoms, 75 k-points, bands at 2 k-points): 75 s on 16 vCPUs (AMD EPYC).", "Our DFT code, r²SCAN single point with band energies (8 atoms, 5×5×5 k-mesh, bands at 4 k-points): 21 s on 4 vCPUs (AMD EPYC).", "Our DFT code, r²SCAN DFPT Γ-point phonons, permittivity and Born charges with their ground state (8 atoms, 128 k-points, further k-points of its own for the field's response): 4.7 min on 16 vCPUs (Intel Xeon).", "pydefect, finite-size charge corrections, 10 runs: 2 to 3 s each on 4 vCPUs (AMD EPYC), summing to 25 s.", "Its runs, timed or not, include those on the perfect crystal, and the semilocal search for the defect's structures."]}}